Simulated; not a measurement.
{"material": "amorphous SrTiO₃", "nominal_atomic_percent": {"O": 60.0, "Sr": 20.0, "Ti": 20.0}, "how_its_cells_were_made": "The learned potential PET-MAD-S 1.6 cooled 6 melts of about 100 atoms (starting temperature 3400 to 4200 K) at 75 to 93 K/ps, with its pressure corrected to DFT's, to 45% of their starting temperature, and then to 300 K in a few ps. VASP, in r²SCAN+rVV10 without spin, then relaxed each glass's atoms and volume at 0 K. Springs kept the hot anions from pairing. So fast a quench leaves more disorder than a real glass has, and the composition may really crystallise or unmix.", "cell": "Number 5 of 6. One cell's values scatter about the glass's.", "atoms_in_the_cell": {"O": 60, "Sr": 20, "Ti": 20}, "structure": {"method": "A learned potential's quench, last relaxed in r²SCAN+rVV10 by our DFT code.", "cubic_cell_side_angstrom": 11.456, "positions_angstrom": {"O": [[9.87, 9.52, 4.75], [11.25, 1.61, 10.34], [5.06, 6.53, 7.47], [3.05, 7.9, 4.7], [5.25, 10.53, 10.93], [4.74, 3.24, 6.73], [7.46, 6.44, 1.44], [2.01, 10.28, 3.43], [8.53, 1.3, 9.77], [5.3, 8.33, 1.43], [0.25, 7.29, 3.87], [5.11, 0.77, 8.5], [7.78, 2.97, 0.38], [0.87, 9.16, 5.5], [0.27, 6.53, 6.46], [1.33, 2.95, 0.71], [2.14, 7.83, 1.91], [10.94, 8.33, 1.5], [9.59, 0.19, 6.9], [9.11, 7.16, 5.57], [10.29, 5.61, 1.93], [6.58, 0.83, 5.05], [1.39, 5.14, 2.68], [0.91, 6.35, 0.11], [2.55, 0.52, 0.05], [5.38, 3.4, 9.58], [3.37, 1.09, 2.78], [6.67, 0.86, 1.91], [0.53, 4.02, 7.52], [6.73, 4.74, 5.32], [10.53, 4.27, 5.13], [10.09, 4.06, 10.55], [10.49, 8.93, 7.23], [3.7, 5.58, 0.62], [9.01, 4.08, 7.52], [7.14, 9.12, 6.14], [0.31, 0.41, 5.05], [3.41, 8.86, 8.09], [1.63, 2.7, 4.24], [8.72, 0.72, 3.46], [2.85, 6.46, 9.6], [3.29, 0.8, 5.39], [5.16, 10.71, 3.65], [0.61, 0.97, 2.32], [7.8, 9.68, 3.08], [10.81, 8.63, 10.17], [0.05, 10.76, 0.25], [7.48, 9.74, 9.23], [5.53, 7.67, 10.06], [7.78, 8.92, 0.41], [2.23, 8.82, 10.9], [7.09, 7.48, 3.81], [2.69, 2.26, 8.8], [10.36, 6.15, 8.61], [7.8, 5.82, 9.58], [9.77, 1.54, 1.13], [8.6, 3.28, 3.17], [5.19, 2.7, 3.64], [0.87, 11.0, 7.65], [4.06, 5.07, 4.42]], "Sr": [[1.38, 1.91, 6.76], [0.91, 7.84, 8.5], [3.22, 3.63, 2.2], [9.42, 6.96, 0.08], [1.24, 4.05, 10.03], [6.5, 4.69, 7.74], [8.53, 5.55, 3.67], [1.76, 5.3, 4.97], [3.11, 10.94, 9.49], [10.34, 10.62, 2.55], [3.76, 10.29, 1.55], [6.01, 5.35, 11.32], [11.17, 3.35, 2.65], [3.0, 9.99, 6.02], [8.45, 7.89, 8.0], [10.23, 10.95, 9.38], [5.21, 7.1, 5.13], [7.09, 11.27, 7.33], [6.29, 1.29, 10.79], [8.89, 2.2, 5.37]], "Ti": [[1.71, 0.93, 3.76], [8.17, 8.67, 4.78], [6.43, 9.23, 10.64], [0.44, 9.02, 0.1], [7.07, 11.36, 3.44], [4.41, 2.42, 8.39], [4.6, 0.94, 4.15], [2.63, 6.93, 0.16], [6.93, 8.11, 1.95], [9.27, 4.88, 9.16], [8.18, 2.07, 1.96], [5.2, 3.86, 5.01], [0.96, 1.18, 0.42], [0.37, 6.48, 2.06], [11.04, 10.68, 6.33], [1.76, 8.51, 3.67], [10.89, 7.98, 5.56], [4.21, 7.4, 8.78], [10.7, 4.95, 6.77], [9.54, 2.27, 10.88]]}}, "density": {"method": "The volume that VASP's r²SCAN+rVV10 gave after the learned potential's quench.", "known_error": "It was 4% from the measured density (root mean square) in 45 oxide glasses and dense films.", "g_per_cm3": 4.05}, "thermal_conductivity": {"method": "Calculated by the harmonic theory of Allen and Feldman, in r²SCAN+rVV10 without spin, by our plane-wave PAW DFT code. That relaxed the cell's atoms again at its volume, to 0.003 eV/Å, and found its force constants by perturbation theory, at 500 eV and Γ. They were interpolated to 4×4×4 wavevectors, with the long-ranged forces of the Born charges. A mode's diffusivity sums its couplings to the others by the heat flux, and we gave that sum's delta function a Gaussian's standard deviation of 0.98 meV, which is four spacings of the lower half of the modes. The modes have Bose–Einstein statistics, and the structure is frozen at every temperature. Anharmonicity, the long free paths of sound waves, any electrons' heat and a film's interfaces are left out.", "known_error": "It usually reads low, and it failed its check on films. For about 55 bulk oxide glasses at room temperature, it gave a median 0.8 of the measured value, and 0.65 to 1.1 for eight in ten. About a quarter of those were measured as diffusivities, which we multiplied by our own heat capacities. For 19 oxide and nitride films the median was 0.8 too, but that range was 0.5 to 1.6, and it predicted the changes between one laboratory's films no better than assuming none. In–Zn and In–Ga–Zn oxides read 0.45 to 0.75, and no oxide of Hf or Zr could be checked. Other temperatures are nearly unchecked, and the cold values can be much lower still, as Si₃N₄'s was at 100 K.", "at_300_k_w_per_m_k": 0.638, "along_x_y_and_z_at_300_k_w_per_m_k": [0.618, 0.621, 0.674], "by_temperature_w_per_m_k": {"100 K": 0.376, "150 K": 0.48, "200 K": 0.551, "250 K": 0.601, "300 K": 0.638, "400 K": 0.684, "500 K": 0.711, "600 K": 0.728}}, "dielectric_response": {"method": "Perturbation theory in r²SCAN+rVV10 by our DFT code, on a shifted 2×2×2 mesh, with the ions' part from the harmonic modes at Γ. One soft mode can dominate that part in a cell.", "known_error": "These weren't themselves checked against measurements. In 356 oxide cells both constants were a median 2% above those of a method in VASP, whose static constant erred by about 25% against measured oxides. That one was 1.6 to 1.8 times too high for five of nine films with much La or Zr, and only 0.4 to 0.6 of the four highest measured constants, those of Nb₂O₅, SrTa₂O₆, LaLuO₃ and a bismuth borate.", "electronic_dielectric_constant": 3.65, "static_dielectric_constant": 14.9, "mean_born_charges_e": {"O": -2.17, "Sr": 2.55, "Ti": 3.96}}, "run_times": ["r²SCAN+rVV10 relaxation, perturbation theory with a field and Allen–Feldman sums in our DFT code (100 atoms): 636 s on 16 vCPUs (AMD EPYC)."]}